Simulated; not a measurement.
{"formula": "NaEuCH2P2O6·H2O", "space_group": "P2_1/c", "property": "a calculation that gave no result", "of": {"calculation": "magnetocrystalline anisotropy", "settings": {"functional": "r2SCAN", "self-consistent": true}}, "method": {"name": "magnetocrystalline anisotropy, for the crystal as relaxed in r²SCAN+rVV10", "program": "dft"}, "notes": ["The remaining notes are on the crystal's structure and ground state.", "r²SCAN puts Eu's filled 4f levels too high, which narrows the gap of a compound of divalent Eu or closes it, and its volume can be 5% too small. It also binds trivalent Eu too weakly, by about 0.6 eV for each Eu atom beyond its usual error, in our test against measurement.", "Beside the open 4f shell of trivalent Ce, Eu or Yb, the gap in r²SCAN+rVV10 usually opens at the 4f levels, and was 4 to 8 times too narrow in our tests on five oxides.", "r²SCAN+rVV10 can choose the wrong magnetic order, or give one to a crystal that really has none."], "caution": "The crystal's structure or ground state is in some doubt; see the notes after the results.", "structure": {"cell": {"a": 6.665, "b": 14.862, "c": 6.661, "beta": 90.67}, "sites": [["Na", "4e", 0.1909, 0.0311, 0.1328], ["Eu", "4e", 0.3248, 0.5971, 0.1035], ["H", "4e", 0.0019, 0.1907, 0.2552], ["H", "4e", 0.1319, 0.7109, 0.433], ["H", "4e", 0.1884, 0.2069, 0.8929], ["H", "4e", 0.32, 0.2462, 0.6813], ["C", "4e", 0.2947, 0.1876, 0.7766], ["P", "4e", 0.1772, 0.1001, 0.6308], ["P", "4e", 0.4662, 0.6599, 0.6066], ["O", "4e", 0.0046, 0.6408, 0.9726], ["O", "4e", 0.0626, 0.6626, 0.36], ["O", "4e", 0.1314, 0.0209, 0.7714], ["O", "4e", 0.3265, 0.0627, 0.4746], ["O", "4e", 0.3523, 0.5987, 0.7482], ["O", "4e", 0.3605, 0.7498, 0.0701], ["O", "4e", 0.4915, 0.1126, 0.0929]], "relaxed_in": "r²SCAN+rVV10", "starting_structure": "a measured one from the Crystallography Open Database"}, "ground_state": {"method": "r²SCAN+rVV10", "program": "dft", "energy_above_hull_meV_per_atom": 64, "magnetic_order": "ferromagnetic", "kind_of_order_is_decided_in_this_method": false}, "notes_on_the_results": {"notes": ["The anisotropy is not settled, since the spins' response to spin–orbit coupling comes out unstable. An unstable response may be the method's fault, or the calculated collinear order may be no minimum.", "The remaining notes are on the crystal's structure and ground state.", "Its Eu has a moment of about 6 μB, which marks it as trivalent, or nearly so. The real trivalent ion has no moment in its ground state, since its orbital moment, which is left out here, cancels its spin. r²SCAN+rVV10 also puts its one empty majority-spin 4f level at or just above the Fermi level, which closes any real gap or makes it far too narrow.", "The magnetic order is undecided, since the lowest states are too close to rank with confidence.", "The gap depends on the order: in r²SCAN+rVV10 and on the same k-points, another state, with opposed spins and no net moment, has a gap that is 0.05 eV wider."]}, "run_times": {"this_calculation": ["r²SCAN single point with force-theorem magnetic anisotropy, stopped by an error, 3 runs (64 atoms, 24 k-points, spin-polarised): 3.0 to 6.9 min each on 16 vCPUs (AMD EPYC), summing to 16 min."]}}